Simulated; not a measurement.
{"formula": "Na6CdGe2", "space_group": "C2/m", "property": "optical response and colour of a metal", "method": {"name": "r²SCAN", "program": "dft", "known_error": "In our tests on 21 metals, its reflectance near 633 nm missed the measured one by 4 percentage points in the median, but by 19 to 28 in copper, TiN and AuAl₂, and in an earlier test by 38 in VN."}, "notes": ["The spectrum is that of independent particles, without local fields or spin–orbit coupling. The free electrons' damping isn't calculated, but taken as 0.1 eV. The transitions between bands are smeared by 0.1 eV, and their lifetimes, which would smooth peaks and dips, are left out.", "A reflectance is a flat surface's at normal incidence, and the colour is that of its mirror reflection in daylight. They and ε are means over polarisations. The film is free-standing and has that mean ε, and the sunlight is AM1.5G. The sphere is far smaller than the wavelength, and a value for a range is a mean over photon energy."], "caution": "Some of these results are doubtful; see the notes after them.", "values": {"unscreened_plasma_energy_of_free_electrons_eV": null, "polarisation_of_plasmon_and_onset": "none, as they are those of the mean ε", "lowest_plasmon_eV": null, "interband_onset_eV": 0.44, "reflectance_percent": {"450 nm": 48, "550 nm": 48, "633 nm": 50, "650 nm": 50}, "permittivity_at_633_nm": {"ε1": -0.44, "ε2": 19}, "interband_ε2": {"0.5 eV": 1.7, "0.75 eV": 4.6, "1 eV": 9.0, "1.25 eV": 18, "1.5 eV": 30, "2 eV": 18, "3 eV": 9.5, "5 eV": 3.3}, "plasmonic_quality_−ε1/ε2_at_633_nm": 0.02, "colour_CIELAB": {"L*": 75, "a*": 2, "b*": 0, "C*": 2}, "sunlight_absorbed_by_an_opaque_piece_percent": 52, "daylight_through_a_10_nm_film_percent": 31, "width_of_hyperbolic_range_eV": 0.0, "absorption_of_a_small_sphere_in_water_um2_per_um3": {"400 to 700 nm": 17, "700 to 1350 nm": 3.6}, "mean_interband_ε2_from_800_to_2500_nm": 13}, "structure": {"cell": {"a": 10.034, "b": 5.194, "c": 9.155, "beta": 100.07}, "sites": [["Na", "4i", 0.179, 0, 0.5811], ["Na", "4i", 0.2906, 0, 0.9197], ["Na", "4i", 0.476, 0, 0.2728], ["Cd", "2a", 0, 0, 0], ["Ge", "4i", 0.1601, 0, 0.2525]], "relaxed_in": "r²SCAN", "starting_structure": "a calculated one from the Open Quantum Materials Database"}, "ground_state": {"method": "r²SCAN", "program": "dft", "energy_above_hull_meV_per_atom": 0, "magnetic_order": "none"}, "notes_on_the_results": {"notes": ["In this method it is a semimetal, whose few free carriers depend on how the Fermi level is smeared. Their plasma energy comes out about 0.6 eV (0.6 along b, 0.5 at 48° from c and 0.5 at 38° from a), which is too rough to count as a value, and the plasmon gets none either.", "Up to 8 eV, the mean ε₂ of the transitions between bands has a local peak of 30 at 1.5 eV. It first reaches 1 at 0.44 eV.", "At 633 nm, by axis, ε is −8.6 + 31i at 37° from c, 0.64 + 14i at 27° from a and 6.7 + 10i along b. Depending on the polarisation, the reflectance runs from 37 to 66%, a contrast of 29 points.", "The absorption of a small sphere of it in water has no strong, clear peak between 0.5 and 5 eV, but rises to 191 μm² per μm³ by 5 eV. The sphere's plasmon needs ε₁ near −3.5 and a small ε₂.", "From 1.63 eV to 3.78 eV, ε₁ is negative for one polarisation and positive for another. But to count as hyperbolic it has to be larger in size than ε₂ in both, and no such range is 0.05 eV wide. Within that stretch it comes nearest at 2.70 eV, where ε is −11 + 13i at 33° from c and 7.8 + 9.6i along b.", "The remaining notes are on the crystal's structure and ground state.", "The ground state's bands, in r²SCAN, touch or overlap only slightly, and that functional can close a real gap."]}, "run_times": {"this_property": ["r²SCAN single point with independent-particle optics (9 atoms, 288 k-points, 144-point k-mesh for the optics, 117 bands, k·p interpolation between the k-points): 27 s on 16 vCPUs (AMD EPYC)."]}}